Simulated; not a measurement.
{"formula": "LiCe5S8", "space_group": "I-4", "property": "effective masses", "method": {"name": "r²SCAN without spin–orbit coupling or phonons, as the bare bands' conductivity masses, averaged over each edge's carriers at 300 K", "program": "The DFT code and BoltzTraP2 26.3.1"}, "notes": ["A carrier's mass is the harmonic mean over directions.", "The distance to the next band is the least at one k-point, among the states within 0.1 eV of the edge.", "A density-of-states mass is that of one band with both spins which would hold as many carriers.", "Spin–orbit coupling splits a degenerate valence top, and can make the holes' density-of-states mass lighter.", "The moments are held in their order, which a real crystal may have lost at 300 K. Another order, even of nearly the same energy, can halve or double a heavy mass.", "Values are capped at 50 mₑ. A heavier mass is only rough, and the interpolation's noise can make it far too light.", "Coordinates of k are in the reciprocal axes of the conventional cell.", "The remaining notes are on the crystal's structure and ground state.", "r²SCAN leaves the 4f electron of trivalent Ce at the Fermi level, which can make an insulator a metal. A partly filled 4f shell has several states in r²SCAN, and a calculation can end in one that is up to 0.1 eV per atom above the lowest.", "Beside the open 4f shell of trivalent Ce, Eu or Yb, the gap in r²SCAN usually opens at the 4f levels, and was 4 to 8 times too narrow in our tests on five oxides.", "r²SCAN can choose the wrong magnetic order, or give one to a crystal that really has none."], "caution": "Some of these results are doubtful; see the notes after them.", "values": {"electron_mass_mₑ": 18, "electron_masses_by_direction_mₑ": {"in the ab plane": 16, "along c": 25}, "electron_density_of_states_mass_mₑ": 12, "effective_density_of_conduction_states_at_300_K_per_cm3": 9.8e+20, "conduction_bottom_at": "zone-boundary point k = (0.5, 0, 0.5)", "distance_to_the_next_conduction_band_of_its_spin_eV": 0.0, "distance_to_the_conduction_bottom_of_the_other_spin_eV": 0.17, "hole_mass_mₑ": "over 50", "hole_masses_by_direction_mₑ": {"in the ab plane": "over 50", "along c": "over 50"}, "hole_density_of_states_mass_mₑ": 22, "effective_density_of_valence_states_at_300_K_per_cm3": 2.7e+21, "valence_top_at": "Γ", "distance_to_the_next_valence_band_of_its_spin_eV": 0.0, "distance_to_the_valence_top_of_the_other_spin_eV": 1.44}, "structure": {"cell": {"a": 8.596, "c": 8.683}, "sites": [["Li", "2a", 0, 0, 0], ["Ce", "2c", 0, 0.5, 0.25], ["Ce", "8g", 0.1301, 0.2521, 0.6302], ["S", "8g", 0.0691, 0.3182, 0.9517], ["S", "8g", 0.075, 0.1819, 0.314]], "relaxed_in": "r²SCAN", "starting_structure": "a calculated one, made by putting other elements into a structure from the Materials Project or the Crystallography Open Database and relaxing it with the learned potential PET-OMat"}, "ground_state": {"method": "r²SCAN", "program": "dft", "energy_above_hull_meV_per_atom": 15, "magnetic_order": "ferromagnetic", "kind_of_order_is_decided_in_this_method": false}, "notes_on_the_results": {"notes": ["Holes, whose edge lies at Γ: 100 mₑ in the ab plane and 99 along c, with a harmonic mean of 100. Their density-of-states mass, that of one band with both spins which would hold as many carriers as all their valleys do, is 22.5 mₑ. Two bands of one spin meet at the edge, to within 5 meV. The other spin's edge lies about 1.44 eV lower.", "HSE06 puts the conduction bottom at Γ, so the electrons' masses may differ from these.", "The gap of these bands, 0.74 eV, is well under HSE06's, 2.77, so their edges may be other states than the real ones, or have other shapes.", "The conduction band may be cerium's 4f, which r²SCAN misplaces.", "The remaining notes are on the crystal's structure and ground state.", "The magnetic order is undecided, since the lowest states are too close to rank with confidence.", "The magnetic order is in doubt, since the runs that ranked the orders may have filled the orbitals differently."], "on_the_method": {"known_error": "We have no test on magnets or on bands as narrow as its electrons' and holes', whose masses depend strongly on the functional, and whose real carriers often hop as small polarons."}}, "run_times": {"this_property": ["r²SCAN single point with band energies, 5 runs (14 atoms, 108 k-points, spin-polarised): from 4.3 min to 7.0 min (both of those: bands at 32 k-points) on 16 vCPUs (Intel Xeon), summing to 31 min.", "r²SCAN single point with band energies, 2 runs (14 atoms, 108 k-points, bands at 320 k-points, spin-polarised): 4.1 to 5.8 min each on 32 vCPUs (Intel Xeon).", "BoltzTraP2, band interpolation and Boltzmann transport (14 atoms, 22 bands, 183 irreducible k-points): 8 s on 4 vCPUs (AMD EPYC).", "Together these used 13 vCPU-hours."]}}